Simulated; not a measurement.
{"formula": "ZnIBr2", "space_group": "P1", "property": "electric field gradients and quadrupole couplings", "method": {"name": "r²SCAN+rVV10", "program": "dft", "known_error": "In our tests on 74 crystals, 83 quadrupole couplings of various elements lay typically 10% from the measured ones, and within 25% four times in five, though small ones can be far off."}, "notes": ["The gradients are for atoms at rest. Vzz is the tensor's principal value of largest size. A coupling is the size of eQVzz/h, for the isotope's tabulated quadrupole moment Q (Stone, IAEA, INDC(NDS)-0833, 2021). A site's number counts its element's sites in the structure's order.", "Spin–orbit coupling is left out, which can move the gradients at and beside I. In our tests it moved some heavy elements' by next to nothing, and Bi's in Bi₂Se₃ by over half.", "The remaining notes are on the crystal's structure and ground state.", "The gap of a halide in r²SCAN+rVV10 is typically 25 to 35% too narrow, by our tests.", "With spin–orbit coupling a gap in r²SCAN+rVV10 is usually too narrow, so it needn't be nearer the real one than the gap without."], "caution": "Some of these results are doubtful; see the notes after them.", "structure": {"cell": {"a": 5.946, "b": 6.401, "c": 8.606, "alpha": 92.93, "beta": 69.58, "gamma": 62.53}, "sites": [["Zn", "1a", 0, 0, 0], ["Zn", "1a", 0.1963, 0.4317, 0.1709], ["I", "1a", 0.205, 0.6265, 0.4422], ["I", "1a", 0.3197, 0.2284, 0.5952], ["Br", "1a", 0.0454, 0.1455, 0.2479], ["Br", "1a", 0.4361, 0.8344, 0.7556], ["Br", "1a", 0.6357, 0.2888, 0.9289], ["Br", "1a", 0.8464, 0.7179, 0.0887]], "relaxed_in": "r²SCAN+rVV10", "starting_structure": "a calculated one from the Alexandria database"}, "values": {"sites": {"Zn1": {"Vzz_1e21_V_per_m2": 1.82, "asymmetry": 0.83, "isotope": "67Zn", "quadrupole_coupling_size_MHz": 5.38, "highest_NQR_line_MHz": 1.46}, "Zn2": {"Vzz_1e21_V_per_m2": 1.32, "asymmetry": 0.99, "isotope": "67Zn", "quadrupole_coupling_size_MHz": 3.9, "highest_NQR_line_MHz": 1.03}, "I1": {"Vzz_1e21_V_per_m2": 69.1, "asymmetry": 0.91, "isotope": "127I", "quadrupole_coupling_size_MHz": 1149, "highest_NQR_line_MHz": 308}, "I2": {"Vzz_1e21_V_per_m2": 162, "asymmetry": 0.01, "isotope": "127I", "quadrupole_coupling_size_MHz": 2698, "highest_NQR_line_MHz": 809}, "Br1": {"Vzz_1e21_V_per_m2": -25.6, "asymmetry": 0.63, "Vzz_axis": "at 90° to its shortest bond (to Zn)", "isotope": "79Br", "quadrupole_coupling_size_MHz": 191, "highest_NQR_line_MHz": 102}, "Br2": {"Vzz_1e21_V_per_m2": -31.7, "asymmetry": 0.53, "Vzz_axis": "at 90° to its shortest bond (to Zn)", "isotope": "79Br", "quadrupole_coupling_size_MHz": 237, "highest_NQR_line_MHz": 124}, "Br3": {"Vzz_1e21_V_per_m2": -26.2, "asymmetry": 0.69, "Vzz_axis": "at 90° to its shortest bond (to Zn)", "isotope": "79Br", "quadrupole_coupling_size_MHz": 196, "highest_NQR_line_MHz": 105}, "Br4": {"Vzz_1e21_V_per_m2": -25.5, "asymmetry": 0.54, "Vzz_axis": "at 89° to its shortest bond (to Zn)", "isotope": "79Br", "quadrupole_coupling_size_MHz": 190, "highest_NQR_line_MHz": 99.6}}}, "ground_state": {"method": "r²SCAN+rVV10", "program": "dft", "energy_above_hull_meV_per_atom": 34, "magnetic_order": "none"}, "notes_on_the_results": {"notes": ["By Löwdin's projections, Br1's p orbital along the axis of Vzz holds 1.98 electrons, and the two across it 1.81 each on average; Br2's p orbital along the axis of Vzz holds 1.98 electrons, and the two across it 1.72 each on average; Br3's p orbital along the axis of Vzz holds 1.98 electrons, and the two across it 1.80 each on average. These counts move charge from anions to cations, so they compare only between sites with like neighbours, and to about 0.03 electron. In our tests such counts followed large changes of a gradient, but not always those of about 10%.", "Where the asymmetry is near 1, Vzz's sign and axis say little."]}, "run_times": {"this_property": ["r²SCAN+rVV10 single point with electric field gradients (8 atoms, 168 k-points): 23 s on 16 vCPUs (Intel Xeon).", "r²SCAN+rVV10 single point (8 atoms, 168 k-points): 26 s on 16 vCPUs (Intel Xeon).", "Together these used 13 vCPU-minutes."]}}